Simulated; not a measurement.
{"material": "ZnO with Li on 4.17% of the cation sites and In on 4.17% of the cation sites, stress-free", "series": ["ZnO with 2 Li on cation sites and 2 X on cation sites, in a cell of 48 formula units, stress-free: the element X changes", "ZnO with n Li on cation sites and n In on cation sites, in a cell of 48 formula units, stress-free: the number n changes"], "method": "Plane-wave PAW DFT in our DFT code, with static nuclei, in a neutral periodic cell of 48 formula units, Zn44Li2In2O48. Structures were searched with the learned potential PET-MAD, which also proposed the steps, and relaxed on r²SCAN+rVV10's forces at the k-point (¼, ¼, ¼). Values in r²SCAN, PBEsol and LDA are each relaxed again in that functional, on its own lattice, and HSE06's are single points on the r²SCAN+rVV10 structures. Energies, gaps and charges are taken on four k-points that include Γ, after a search for lower electronic states, which also tries spin in the main method, and in the others if the gap is narrow. A gap is between the last filled and the first empty level there, a defect's included. The smooth cutoff is centred at 570 eV, or 510 eV in HSE06. The cell's size and c/a are free, and it keeps its hexagonal or cubic shape. The cations are in one fixed quasi-random arrangement. Coordinations are Hoppe's effective ones, with their weighted bond lengths. The layered structure is the wurtzite's own cell, relaxed with each column's mean buckling held at zero, so it needn't be a minimum. Rock salt and zinc blende have a quasi-random arrangement of their own. Two cells' levels are lined up by the mean electrostatic potential at their O atoms. There is no vibrational, surface or interface energy.", "known_errors": ["The checks against measurements give mean differences, for r²SCAN+rVV10 unless another method is named. Our marks were set beforehand. A value's is in brackets, and changes between compositions or stresses have to be within 50% of their size, with 80% going the right way.", "The lattice constant a, against AlScN and GaScN films: 0.8% off on 13 values (mark 1%); the changes are 31% off; 9 of 9 go the right way. This met our marks.", "The ratio c/a, against AlScN, AlBN, GaScN and ZnMgO films: 0.9% off on 20 values (mark 1.5%); the changes are 33% off; 12 of 12 go the right way. This met our marks.", "The HSE06 gap, against AlScN, AlBN, AlYN and ZnMgO films: 12% off on 13 values (mark 10%); the changes are 39% off; 7 of 8 go the right way. This missed our marks.", "The dopant's share past which rock salt is lower than wurtzite, against where it first appears in films: 33% off on 4 values (mark 25%). This missed our marks. It's 49% against 35 to 40% in AlScN, 37% against 58% in ZnMgO, and 19% against 30% in AlCrN.", "Other dopants weren't checked, nor the effects of vacancies or strain.", "VASP's r²SCAN+rVV10 differs by 1% on 7 energies (of 339 meV per formula unit on average).", "In undoped crystals, on 33 energies (of 350 meV per formula unit on average), the differences from the RPA are 3% for r²SCAN+rVV10, 5% for r²SCAN, 9% for PBEsol, 6% for LDA and 4% for HSE06.", "A doped cell's stress-free phases are searched twice, the second time harder. So a lower form may remain.", "Another quasi-random arrangement of the dopants changed 36 energies between phases by 5% on average, and 27 meV per formula unit at most."], "energy_over_the_wurtzite_phase_meV_per_formula_unit": {"layered hexagonal (held flat)": {"r²SCAN+rVV10": 88.1, "r²SCAN": 98.7, "PBEsol": 102.4, "LDA": 103.8, "HSE06": 110.3, "methods_agree_on_the_sign": "yes"}, "rock salt": {"r²SCAN+rVV10": 116.4, "r²SCAN": 169.1, "PBEsol": 187.5, "LDA": 177.4, "HSE06": 225.6, "methods_agree_on_the_sign": "yes"}, "zinc blende": {"r²SCAN+rVV10": 27.8, "r²SCAN": 28.1, "PBEsol": 23.3, "LDA": 23.2, "HSE06": 33.3, "methods_agree_on_the_sign": "yes"}}, "lowest_of_these": {"r²SCAN+rVV10": "wurtzite", "r²SCAN": "wurtzite", "PBEsol": "wurtzite", "LDA": "wurtzite", "HSE06": "wurtzite"}, "changes": {"from": "ZnO, stress-free", "the layered hexagonal (held flat) phase's energy over the wurtzite phase's, in meV per formula unit": {"r²SCAN+rVV10": -19.5, "r²SCAN": -20.1, "PBEsol": -19.3, "LDA": -20.6, "HSE06": -20.9, "methods_agree_on_the_sign": "yes"}, "the rock salt phase's energy over the wurtzite phase's, in meV per formula unit": {"r²SCAN+rVV10": -35.3, "r²SCAN": -36.8, "PBEsol": -36.7, "LDA": -39.3, "HSE06": -37.8, "methods_agree_on_the_sign": "yes"}, "the zinc blende phase's energy over the wurtzite phase's, in meV per formula unit": {"r²SCAN+rVV10": 10.4, "r²SCAN": 10.1, "PBEsol": 9.3, "LDA": 10.0, "HSE06": 10.4, "methods_agree_on_the_sign": "yes"}, "the wurtzite phase's gap, in eV": {"r²SCAN+rVV10": -0.11, "r²SCAN": -0.11, "PBEsol": -0.08, "LDA": -0.1, "HSE06": -0.17, "methods_agree_on_the_sign": "yes"}, "the wurtzite phase's last filled and first empty levels, in eV": {"HSE06": [0.05, -0.12]}}, "phases": {"wurtzite": {"search": "PET-MAD relaxed 51 starts, of which 51 kept this phase, and r²SCAN+rVV10 refined 2.", "r²SCAN+rVV10": {"a_A": 3.237, "c_A": 5.196, "c_over_a": 1.605, "mean_u": 0.3807, "least_and_most_buckling_of_a_column_A": [0.55, 0.64], "volume_per_cation_site_A3": 23.57, "by_element": {"Zn": {"coordination": 4.0, "bond_A": 1.966, "bader_charge_e": 1.29}, "Li": {"coordination": 4.0, "bond_A": 1.969, "bader_charge_e": 0.89}, "In": {"coordination": 4.0, "bond_A": 2.058, "bader_charge_e": 1.83}, "O": {"coordination": 4.0, "bond_A": 1.971, "bader_charge_e": -1.29}}}, "r²SCAN": {"a_A": 3.247, "c_A": 5.213}, "PBEsol": {"a_A": 3.24, "c_A": 5.215}, "LDA": {"a_A": 3.198, "c_A": 5.154}, "gap_eV": {"r²SCAN+rVV10": 1.1, "r²SCAN": 1.15, "PBEsol": 0.64, "LDA": 0.71, "HSE06": 2.4}}, "layered hexagonal (held flat)": {"r²SCAN+rVV10": {"a_A": 3.423, "c_A": 4.454, "c_over_a": 1.301, "mean_u": 0.5, "least_and_most_buckling_of_a_column_A": [0.0, 0.0], "volume_per_cation_site_A3": 22.6, "by_element": {"Zn": {"coordination": 4.4, "bond_A": 2.023, "bader_charge_e": 1.31}, "Li": {"coordination": 4.1, "bond_A": 2.039, "bader_charge_e": 0.9}, "In": {"coordination": 4.9, "bond_A": 2.101, "bader_charge_e": 1.89}, "O": {"coordination": 4.4, "bond_A": 2.028, "bader_charge_e": -1.32}}}, "r²SCAN": {"a_A": 3.43, "c_A": 4.48}, "PBEsol": {"a_A": 3.422, "c_A": 4.493}, "LDA": {"a_A": 3.383, "c_A": 4.426}, "gap_eV": {"r²SCAN+rVV10": 1.24, "r²SCAN": 1.29, "PBEsol": 0.78, "LDA": 0.87, "HSE06": 2.49}, "last_filled_and_first_empty_levels'_shifts_from_the_wurtzite_phase_eV": {"HSE06": [-0.02, 0.07]}}, "rock salt": {"search": "PET-MAD relaxed 51 starts, of which 51 kept this phase, and r²SCAN+rVV10 refined 2.", "r²SCAN+rVV10": {"a_A": 4.267, "volume_per_cation_site_A3": 19.42, "by_element": {"Zn": {"coordination": 5.9, "bond_A": 2.127, "bader_charge_e": 1.33}, "In": {"coordination": 6.0, "bond_A": 2.155, "bader_charge_e": 1.93}, "Li": {"coordination": 5.8, "bond_A": 2.178, "bader_charge_e": 0.91}, "O": {"coordination": 5.9, "bond_A": 2.131, "bader_charge_e": -1.34}}}, "r²SCAN": {"a_A": 4.28}, "PBEsol": {"a_A": 4.278}, "LDA": {"a_A": 4.226}, "gap_eV": {"r²SCAN+rVV10": 1.57, "r²SCAN": 1.56, "PBEsol": 0.88, "LDA": 1.1, "HSE06": 2.74}, "last_filled_and_first_empty_levels'_shifts_from_the_wurtzite_phase_eV": {"HSE06": [-0.04, 0.3]}}, "zinc blende": {"search": "PET-MAD relaxed 51 starts, of which 51 kept this phase, and r²SCAN+rVV10 refined 2.", "r²SCAN+rVV10": {"a_A": 4.552, "volume_per_cation_site_A3": 23.57, "by_element": {"Zn": {"coordination": 4.0, "bond_A": 1.965, "bader_charge_e": 1.28}, "In": {"coordination": 4.0, "bond_A": 2.057, "bader_charge_e": 1.81}, "Li": {"coordination": 3.9, "bond_A": 1.958, "bader_charge_e": 0.89}, "O": {"coordination": 4.0, "bond_A": 1.97, "bader_charge_e": -1.28}}}, "r²SCAN": {"a_A": 4.566}, "PBEsol": {"a_A": 4.561}, "LDA": {"a_A": 4.503}, "gap_eV": {"r²SCAN+rVV10": 0.9, "r²SCAN": 0.94, "PBEsol": 0.48, "LDA": 0.54, "HSE06": 2.1}, "last_filled_and_first_empty_levels'_shifts_from_the_wurtzite_phase_eV": {"HSE06": [0.12, -0.18]}}}, "r²SCAN+rVV10_structure_of_the_wurtzite_phase": {"cell_A": [[9.71, 0.0, 0.0], [0.0, 11.212, 0.0], [0.0, 0.0, 10.392]], "fractional_positions": {"Zn": "0.0016 0.0007 0.9978; 0.1678 0.2482 0.9979; 0.0013 0.1660 0.2489; 0.1641 0.4142 0.2447; 0.0030 0.9990 0.4995; 0.1672 0.2410 0.5002; 0.0004 0.1662 0.7486; 0.1659 0.4144 0.7562; 0.9989 0.5006 0.0011; 0.1650 0.7528 0.9992; 0.0057 0.6670 0.2540; 0.1685 0.9202 0.2537; 0.9957 0.4994 0.5036; 0.1652 0.7582 0.5019; 0.0012 0.6660 0.7502; 0.1704 0.9197 0.7452; 0.3321 0.0014 0.9950; 0.4986 0.2494 0.9934; 0.3327 0.1649 0.2523; 0.4995 0.4077 0.2423; 0.5007 0.2411 0.5035; 0.3367 0.1668 0.7434; 0.3354 0.4985 0.0007; 0.4972 0.7541 0.9934; 0.3277 0.6693 0.2466; 0.4954 0.9250 0.2542; 0.4983 0.7601 0.5076; 0.3327 0.6676 0.7555; 0.4969 0.9222 0.7457; 0.6660 0.0008 0.9985; 0.8333 0.2483 0.9978; 0.6667 0.1646 0.2479; 0.8367 0.4107 0.2506; 0.6649 0.9998 0.4999; 0.8331 0.2480 0.5008; 0.6632 0.1699 0.7478; 0.8311 0.4159 0.7506; 0.6644 0.4951 0.9900; 0.8367 0.7527 0.9946; 0.8364 0.9230 0.2518; 0.6706 0.4949 0.5125; 0.8363 0.7522 0.5071; 0.6655 0.6644 0.7543; 0.8328 0.9190 0.7498", "Li": "0.3334 0.0022 0.4999; 0.5012 0.4141 0.7573", "In": "0.3360 0.4961 0.5031; 0.6660 0.6666 0.2492", "O": "0.0016 0.0006 0.1877; 0.1667 0.2494 0.1882; 0.9980 0.1657 0.4384; 0.1597 0.4129 0.4374; 0.9994 0.9998 0.6895; 0.1657 0.2514 0.6894; 0.0004 0.1669 0.9387; 0.1658 0.4173 0.9455; 0.9982 0.5017 0.1921; 0.1651 0.7529 0.1895; 0.0003 0.6660 0.4433; 0.1668 0.9184 0.4394; 0.0006 0.4991 0.6922; 0.1670 0.7494 0.6910; 0.0006 0.6662 0.9406; 0.1659 0.9165 0.9370; 0.3316 0.0009 0.1846; 0.5000 0.2443 0.1856; 0.3340 0.1695 0.4380; 0.5098 0.4128 0.4342; 0.3329 0.0014 0.6878; 0.5004 0.2531 0.6891; 0.3320 0.1668 0.9359; 0.4977 0.4159 0.9446; 0.3340 0.5006 0.1967; 0.4933 0.7552 0.1874; 0.3346 0.6715 0.4389; 0.5015 0.9178 0.4393; 0.3318 0.5006 0.6991; 0.4999 0.7502 0.6955; 0.3315 0.6665 0.9450; 0.5002 0.9185 0.9375; 0.6670 0.9974 0.1887; 0.8338 0.2475 0.1883; 0.6691 0.1656 0.4372; 0.8327 0.4160 0.4396; 0.6678 0.0013 0.6897; 0.8341 0.2500 0.6898; 0.6673 0.1662 0.9386; 0.8352 0.4158 0.9412; 0.6684 0.4930 0.1866; 0.8408 0.7537 0.1889; 0.6654 0.6653 0.4486; 0.8334 0.9152 0.4406; 0.6662 0.5005 0.6967; 0.8326 0.7499 0.6953; 0.6669 0.6674 0.9487; 0.8337 0.9182 0.9401"}}, "run_times": ["one phase's search with PET-MAD, and its r²SCAN+rVV10 relaxations in our DFT code, 6 runs (96 atoms): 96 to 245 s each on 8 vCPUs (AMD EPYC, Intel Xeon).", "one route's r²SCAN+rVV10 relaxations and elastic bands in our DFT code, with starts and steps from PET-MAD (96 atoms): 534 s on 8 vCPUs (Intel Xeon).", "r²SCAN+rVV10 single points in our DFT code, with a search for lower electronic states and Bader charges (96 atoms): 889 s on 8 vCPUs (Intel Xeon).", "the phases, bands and saddle relaxed again in r²SCAN, in our DFT code, with steps from PET-MAD (96 atoms): 691 s on 8 vCPUs (Intel Xeon).", "r²SCAN single points in our DFT code, with a search for lower electronic states (96 atoms): 278 s on 8 vCPUs (Intel Xeon).", "the phases, bands and saddle relaxed again in PBEsol, in our DFT code, with steps from PET-MAD (96 atoms): 515 s on 8 vCPUs (Intel Xeon).", "PBEsol single points in our DFT code, with a search for lower electronic states (96 atoms): 651 s on 8 vCPUs (Intel Xeon).", "the phases, bands and saddle relaxed again in LDA, in our DFT code, with steps from PET-MAD (96 atoms): 346 s on 8 vCPUs (AMD EPYC).", "LDA single points in our DFT code, with a search for lower electronic states (96 atoms): 177 s on 8 vCPUs (AMD EPYC).", "HSE06 single points in our DFT code, with a search for lower electronic states (96 atoms): 3,073 s on 16 vCPUs (AMD EPYC)."]}